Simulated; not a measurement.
{"formula": "Y3Sc4Ir4", "space_group": "Immm", "property": "optical response and colour of a metal", "method": {"name": "r²SCAN", "program": "dft", "known_error": "In our tests on 21 metals, its reflectance near 633 nm missed the measured one by 4 percentage points in the median, but by 19 to 28 in copper, TiN and AuAl₂, and in an earlier test by 38 in VN."}, "notes": ["The spectrum is that of independent particles, without local fields or spin–orbit coupling. The free electrons' damping isn't calculated, but taken as 0.1 eV. The transitions between bands are smeared by 0.1 eV, and their lifetimes, which would smooth peaks and dips, are left out.", "A reflectance is a flat surface's at normal incidence, and the colour is that of its mirror reflection in daylight. They and ε are means over polarisations. The film is free-standing and has that mean ε, and the sunlight is AM1.5G. The sphere is far smaller than the wavelength, and a value for a range is a mean over photon energy. The dip is the lowest clear local minimum from 390 to 750 nm, and its place is only rough.", "The lowest plasmon is taken as the first energy at which ε₁ rises through zero with an ε₂ under 2, or under 5 if that zero is sharp. The strongest peak of energy loss can lie far higher. Over 8 eV ε₁ often grazes zero, so the plasmon can be many eV wide, and another zero could have counted. Its energy hasn't been tested against measurement."], "structure": {"cell": {"a": 3.865, "b": 8.248, "c": 14.752}, "sites": [["Y", "2a", 0, 0, 0], ["Y", "4j", 0.5, 0, 0.3927], ["Sc", "8l", 0, 0.3101, 0.332], ["Ir", "4h", 0, 0.2042, 0.5], ["Ir", "4i", 0, 0, 0.2346]], "relaxed_in": "r²SCAN", "starting_structure": "a calculated one from the Alexandria database"}, "values": {"unscreened_plasma_energy_of_free_electrons_eV": 2.38, "least_unscreened_plasma_energy_over_polarisations_eV": 1.86, "polarisation_of_plasmon_and_onset": "along a", "lowest_plasmon_eV": 12.08, "interband_onset_eV": null, "reflectance_percent": {"450 nm": 45, "550 nm": 45, "633 nm": 49, "650 nm": 51}, "permittivity_at_633_nm": {"ε1": 0.66, "ε2": 16}, "dip_in_reflectance": {"wavelength_nm": 480, "reflectance_percent": 44}, "interband_ε2": {"0.5 eV": 58, "0.75 eV": 41, "1 eV": 31, "1.25 eV": 28, "1.5 eV": 25, "2 eV": 15, "3 eV": 14, "5 eV": 7.9}, "colour_CIELAB": {"L*": 73, "a*": 3, "b*": 1, "C*": 3}, "sunlight_absorbed_by_an_opaque_piece_percent": 47, "daylight_through_a_10_nm_film_percent": 31, "width_of_hyperbolic_range_eV": 0.0, "absorption_of_a_small_sphere_in_water_um2_per_um3": {"400 to 700 nm": 14, "700 to 1350 nm": 5.3}, "mean_interband_ε2_from_800_to_2500_nm": 35}, "ground_state": {"method": "r²SCAN", "program": "dft", "energy_above_hull_meV_per_atom": 77, "magnetic_order": "none"}, "notes_on_the_results": {"notes": ["The free electrons' plasma energy is 2.38 eV (2.8 along a, 2.4 along b and 1.9 along c). The plasmon is given for light polarised along a, where the crystal conducts best. That polarisation's ε₁ first rises through zero at 1.07 eV, but with an ε₂ of 28 that is too damped to count as a plasmon. The lowest zero that is sharp, or has little loss, is the plasmon at 12.08 eV.", "Up to 8 eV, the mean ε₂ of the transitions between bands has a local peak of 17 at 3.5 eV. For light polarised along a, the ε₂ of the transitions between bands is already over 1 at 0.3 eV, the lowest energy that is looked at, so no onset is given. A clear window, in which it stays under 1 just above the plasmon, is looked for only where the plasmon lies under 5 eV.", "At 633 nm, by axis, ε is −0.07 + 14i along a, −2.6 + 18i along b and 4.7 + 15i along c. Depending on the polarisation, it reflects 48% along a, 55% along b and 44% along c, a contrast of 11 points.", "The absorption of a small sphere of it in water has no strong, clear peak between 0.5 and 5 eV, but rises to 67 μm² per μm³ by 5 eV. The sphere's plasmon needs ε₁ near −3.5 and a small ε₂.", "From 0.35 eV to 1.06 eV, ε₁ is negative for one polarisation and positive for another, and that is the widest of several such stretches. But to count as hyperbolic it has to be larger in size than ε₂ in both, and no such range is 0.05 eV wide. Within that stretch it comes nearest at 0.76 eV, where ε is −17 + 45i along a, −0.20 + 47i along b and 17 + 32i along c."]}, "run_times": {"this_property": ["r²SCAN single point with independent-particle optics (11 atoms, 288 k-points, 144-point k-mesh for the optics, 196 bands, k·p interpolation between the k-points): 2.0 min on 4 vCPUs (AMD EPYC)."]}}